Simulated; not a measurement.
{"formula": "Nb2VRu3", "space_group": "Pmma", "property": "relaxed structure and formation energy", "method": {"name": "r²SCAN", "program": "dft", "known_error": "On alloys and other crystals with few anions or none in our tests, it missed measured formation enthalpies by 0.05 eV per atom and volumes by 1.5% on average. Its competing phases and elements may have used any of our builds. Put on one zero, their energies agreed within 0.13 meV per atom in nine of ten, but about one magnetic run in fifty ended in another state."}, "notes": ["A learned potential took the relaxation's first steps, and DFT finished it. No distortion of lower symmetry was looked for, except any that an order of spins or orbitals brings, so the crystal may be unstable against one.", "The hull is built from a list of measured and predicted phases of these elements, in the same method. Most of those were relaxed by a learned potential and then loosely by DFT, which in a few left the potential's cell as it was.", "In our tests the cohesive energies of 22 transition metals missed by 0.4 eV per atom on average, and a compound carries its elements' errors in proportion.", "The states at the Fermi level are averaged over about 0.1 eV.", "A label such as Ru1 counts that element's sites, in the structure's order.", "The formation energy is relative to bcc Nb, bcc V and hcp Ru.", "Our list of phases has no other structure of this formula, so none was compared."], "structure": {"cell": {"a": 13.478, "b": 2.988, "c": 4.464}, "sites": [["Nb", "4i", 0.0781, 0, 0.2006], ["V", "2e", 0.25, 0, 0.6951], ["Ru", "2f", 0.25, 0.5, 0.1826], ["Ru", "4j", 0.0998, 0.5, 0.6879]], "relaxed_in": "r²SCAN", "before_relaxation": {"source": "a calculated one, made by putting other elements into a structure from the Materials Project or the Crystallography Open Database and relaxing it with the learned potential PET-OMat", "space_group": "Pmma", "cell": {"a": 13.508, "b": 3.02, "c": 4.502}, "sites": [["Nb", "4i", 0.0781, 0, 0.2029], ["V", "2e", 0.25, 0, 0.6914], ["Ru", "2f", 0.25, 0.5, 0.1836], ["Ru", "4j", 0.1002, 0.5, 0.6921]]}}, "values": {"formation_energy_eV_per_atom": -0.275, "energy_above_hull_meV_per_atom": 45, "cohesive_energy_eV_per_atom": 6.35, "band_gap_eV": 0.0, "states_at_fermi_level_per_eV_per_atom": 0.68, "unenhanced_sommerfeld_coefficient_mJ_per_K2_per_mol_of_atoms": 1.61, "density_g_per_cm3": 9.98, "volume_Å3_per_atom": 14.98, "magnetic_order": "none", "dimensions_of_bonding": 3, "is_polar": false, "nearest_neighbours_Å": {"V–Ru": 2.52, "Nb–Ru": 2.65}, "neighbours": {"Nb": "8 Ru at 2.65 to 2.87 Å, 4 Nb (1 at 2.76, 2 at 2.99 and 1 at 3.40 Å) and 2 V at 3.20 and 3.23 Å", "V": "8 Ru (4 at 2.52, 2 at 2.64 and 2 at 2.73 Å), 2 V at 2.99 Å and 4 Nb (2 at 3.20 and 2 at 3.23 Å)", "Ru1": "4 V (2 at 2.64 and 2 at 2.73 Å), 4 Nb at 2.76 Å and 6 Ru (2 at 2.99, 2 at 3.00 and 2 at 3.03 Å)", "Ru2": "2 V at 2.52 Å, 6 Nb (2 at 2.65, 2 at 2.75 and 2 at 2.87 Å) and 5 Ru at 2.99 to 3.17 Å"}, "lowest_mixture_of_other_formulas": [{"formula": "NbRu", "space_group": "Immm", "share_of_atoms": 0.467, "formation_energy_eV_per_atom": -0.309, "structure_is_by_analogy": true}, {"formula": "Nb3Ru5", "space_group": "Pbam", "share_of_atoms": 0.267, "formation_energy_eV_per_atom": -0.292, "structure_is_from": "our own calculations"}, {"formula": "V5Ru3", "space_group": "Cmmm", "share_of_atoms": 0.267, "formation_energy_eV_per_atom": -0.367, "structure_is_from": "Alexandria"}], "energy_above_that_mixture_meV_per_atom": 45}, "notes_on_the_results": {"notes": ["No lower state came from starting with parallel or opposed spins."]}, "run_times": {"relaxation_and_ground_state": ["r²SCAN single point, 9 runs (12 atoms): from 14 s (180 k-points, light settings) to 36 s (180 k-points, spin-polarised, light settings) on 4 vCPUs (AMD EPYC), summing to 3.5 min.", "r²SCAN single point, 4 runs (spin-polarised, light settings): from 12 s (12 atoms, 180 k-points) to 24 s (24 atoms, 96 k-points) on 16 vCPUs (AMD EPYC), summing to 72 s.", "r²SCAN relaxation (12 atoms, 192 k-points, 7 steps): 16 s on 16 vCPUs (AMD EPYC).", "r²SCAN single point with band energies (12 atoms, 252 k-points, bands at 219 k-points): 14 s on 16 vCPUs (AMD EPYC).", "Together these used 41 vCPU-minutes."]}}